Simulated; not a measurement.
{"formula": "NiPtBi", "space_group": "P-3m1", "property": "one free layer's structure and bands, and the energy to peel it off the crystal", "method": {"name": "r²SCAN+rVV10", "program": "dft", "known_error": "Layers with moments or a Hubbard U are all but untested against measurement, and in our tests of r²SCAN+rVV10 on others its exfoliation energies lay within the wide scatter of measurements for three crystals and 35% under the one measurement for a fourth, and of gapless layers only graphene has been compared, whose work function it put 0.3 eV too low."}, "notes": ["The layer's values leave out spin–orbit coupling.", "The free layer keeps the order of spins that it has within the crystal, and no other was tried.", "r²SCAN can give a metal moments that the real one lacks, so the layer's may be false, and so may the bands that it has with them.", "The layer was relaxed with about 14 Å of vacuum between its images, keeping its symmetry, and wasn't tested for distortions or unstable vibrations. Its cell is converged to about 0.3% by its stress, with any steps made between relaxations in fixed cells.", "The space group and the ground state are the bulk crystal's, as are the sizes of the errors in the later notes, though their warnings about the method hold for the layer too."], "caution": "Some of these results are doubtful; see the notes after them.", "structure": {"free_layer": {"layer_group_in_its_standard_setting": "p-3m1", "cell": {"a": 4.04, "b": 4.04, "gamma": 120.0}, "columns": ["element", "x", "y", "height_Å", "moment_within_its_sphere_μB"], "atoms": [["Ni", 0.3333, 0.6667, -0.126, 0.4], ["Ni", 0.6667, 0.3333, 0.126, 0.4], ["Pt", 0.0, 0.0, -1.316, 0.0], ["Pt", 0.0, 0.0, 1.316, 0.0], ["Bi", 0.6667, 0.3333, -2.715, -0.02], ["Bi", 0.3333, 0.6667, 2.715, -0.02]], "relaxed_in": "r²SCAN+rVV10"}, "bulk_crystal": {"cell": {"a": 4.04, "c": 8.304}, "sites": [["Ni", "2d", "1/3", "2/3", 0.0158], ["Pt", "2c", 0, 0, 0.1591], ["Bi", "2d", "1/3", "2/3", 0.6715]], "relaxed_in": "r²SCAN+rVV10", "starting_structure": "a calculated one from the Alexandria database"}}, "values": {"exfoliation_energy_meV_per_Å2": 40.9, "exfoliation_energy_meV_per_atom": 96, "layer_band_gap_eV": 0.0, "layer_states_at_fermi_level_per_eV_per_atom": 0.46, "layer_work_function_eV": 3.92, "layer_magnetic_order": "ferromagnetic", "layer_net_moment_μB_per_formula_unit": 0.31, "layer_thickness_between_outermost_nuclei_Å": 5.43, "layer_strain_when_freed_percent": 0.0, "layer_spacing_in_the_crystal_Å": 8.3, "shortest_contact_between_layers_Å": 3.68}, "ground_state": {"method": "r²SCAN+rVV10", "program": "dft", "energy_above_hull_meV_per_atom": 109, "magnetic_order": "ferromagnetic", "kind_of_order_is_decided_in_this_method": false}, "notes_on_the_results": {"notes": ["The shortest contact between the crystal's layers is Bi–Bi, which may be partly a chemical bond, unlike those in the van der Waals crystals of our tests.", "The remaining notes are on the crystal's structure and ground state.", "The magnetic order is undecided, since the lowest states are too close to rank with confidence. DFT often gives a metal weak moments that the real one lacks, so this one's may not be real."]}, "run_times": {"this_property": ["r²SCAN+rVV10 single point, 5 runs (6 atoms, 1,568 k-points, spin-polarised): 12 to 47 s each on 16 vCPUs (AMD EPYC), summing to 2.1 min.", "r²SCAN+rVV10 single point, 2 runs (6 atoms, 196 k-points, spin-polarised, cell with vacuum): 18 to 20 s each on 4 vCPUs (AMD EPYC).", "r²SCAN+rVV10 relaxation in a fixed cell, 2 runs (6 atoms, 196 k-points, spin-polarised, cell with vacuum, 5 steps): 10 s each on 16 vCPUs (AMD EPYC).", "r²SCAN+rVV10 single point with band energies (6 atoms, 196 k-points, bands at 115 k-points, spin-polarised, cell with vacuum): 11 s on 16 vCPUs (AMD EPYC).", "Together these used 45 vCPU-minutes."]}}